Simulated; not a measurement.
{"formula": "Na2AlCrO4", "space_group": "P2/m", "property": "orbital make-up of the electronic states", "method": {"name": "r²SCAN+U (U = 1 eV on Cr), with Löwdin's projections of the states", "program": "our DFT code", "known_error": "In our tests on eleven compounds of Cr to Ni, VASP's U, which acts on other orbitals than our DFT code's, gave the d states 1 to 9 points more of the valence edge, in one made the lowest empty state another band's, and moved the d states' centre up by up to 0.4 eV and the anion's p down by up to 0.6 in the five where those were compared, while another choice of orbitals often changes a share by 10 to 60% of itself."}, "notes": ["Our DFT code projects the states on free atoms' orbitals, made orthogonal by Löwdin's method, and our own script averages over energy, so counts and shares are approximate.", "A shell's centre is the mean energy of the middle 80% of its filled states, over all its element's atoms, and its marks are the means around their 10% and 90% points. Its count includes its share of the bonds, so a formally empty shell has one too.", "What a shell has below the lowest energy that is counted, as in the 2s bands of N, O and F, is left out, so its count can be short.", "Energies are from the valence-band top, and states are counted down to −12 eV. A shell may have gaps between its marks, so its centre is a mean and needn't be a level. Weight in a distant band can pull a mark far out, and the centre too.", "The U lowers the filled states of the shell that it acts on and raises the empty ones, so these figures depend on its size.", "The shares of the highest filled and the lowest empty state are means over any states that are degenerate with them. Those within 0.3 eV can differ, since a flatter band nearby can outweigh that state.", "The rest of the states lies in shells that aren't named, such as most elements' outer s, or in no orbital, as between the atoms. Most metals' empty p shells aren't projected on, so their neighbours' counts and shares take in part of that weight.", "The remaining notes are on the crystal's structure and ground state.", "In our tests on oxides, the gap in r²SCAN with a U missed measured ones by 0.5 eV on average, and was about as often too wide as too narrow.", "r²SCAN+U can choose the wrong magnetic order, or give one to a crystal that really has none."], "values": {"filled_shells": {"Al 3p": {"electrons_per_atom": 0.7, "centre_eV": -4.46, "lower_mark_eV": -5.3, "upper_mark_eV": -2.3}, "Cr 3d": {"electrons_per_atom": 4.1, "centre_eV": -2.0, "lower_mark_eV": -5.2, "upper_mark_eV": -0.2}, "O 2p": {"electrons_per_atom": 5.2, "centre_eV": -3.19, "lower_mark_eV": -5.3, "upper_mark_eV": -1.5}}, "shares_within_0.3_eV_of_the_valence_band_top_percent": {"Cr 3d": 63, "O 2p": 33, "Al 3p": 1, "the rest": 3}, "shares_within_0.3_eV_of_the_conduction_band_bottom_percent": {"Cr 3d": 72, "O 2p": 18, "Al 3p": 1, "the rest": 9}, "shares_of_the_highest_filled_state_percent": {"Cr 3d": 58, "O 2p": 39, "the rest": 2}, "shares_of_the_lowest_empty_state_percent": {"Cr 3d": 74, "O 2p": 12, "Al 3p": 2, "the rest": 13}}, "structure": {"cell": {"a": 5.085, "b": 2.914, "c": 5.545, "beta": 107.58}, "sites": [["Na", "1a", 0, 0, 0], ["Na", "1e", 0.5, 0.5, 0], ["Al", "1f", 0, 0.5, 0.5], ["Cr", "1g", 0.5, 0, 0.5], ["O", "2m", 0.2219, 0, 0.6923], ["O", "2n", 0.2569, 0.5, 0.3047]], "relaxed_in": "r²SCAN+U (U = 1 eV on Cr)", "starting_structure": "a calculated one from the Alexandria database"}, "ground_state": {"method": "r²SCAN+U", "program": "our DFT code", "energy_above_hull_meV_per_atom": 18, "magnetic_order": "antiferromagnetic"}, "run_times": {"this_property": ["Our DFT code, r²SCAN+U single point with density of states (16 atoms, 5×5×5 k-mesh, 1,320-point k-mesh for the density of states, spin-polarised): 69 s on 16 vCPUs (Intel Xeon)."]}}